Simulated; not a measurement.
{"formula": "HfTa2B6", "space_group": "P6/mmm", "property": "orbital make-up of the electronic states", "method": {"name": "r²SCAN, with Löwdin's projections of the states", "program": "our DFT code", "known_error": "In our tests on 61 crystals, our DFT code and VASP agreed within 0.05 eV on a centre and 1 point on a share nine times in ten, but another choice of orbitals often changes a share by 10 to 60% of itself, and typically moves a centre by 0.1 eV, or by 0.3 for an early metal's d and 0.7 for a metal's p."}, "notes": ["Our DFT code projects the states on free atoms' orbitals, made orthogonal by Löwdin's method, and our own script averages over energy, so counts and shares are approximate.", "A shell's centre is the mean energy of the middle 80% of its filled states, over all its element's atoms, and its marks are the means around their 10% and 90% points. Its count includes its share of the bonds, so a formally empty shell has one too.", "Energies are from the Fermi level, and states are counted down to −17 eV. A shell may have gaps between its marks, so its centre is a mean and needn't be a level. Weight in a distant band can pull a mark far out, and the centre too.", "Densities of states are of both spins, and are converged to about 5%, except beside narrow peaks and in dips. Those at the Fermi level are averaged over about 0.1 eV, so beside a steep edge they take in its tail.", "The rest of the states lies in shells that aren't named, such as most elements' outer s, or in no orbital, as between the atoms. Most metals' empty p shells aren't projected on, so their neighbours' counts and shares take in part of that weight.", "These states are calculated without spin–orbit coupling, which would split Hf 5d and Ta 5d."], "structure": {"cell": {"a": 5.378, "c": 3.354}, "sites": [["Hf", "1a", 0, 0, 0], ["Ta", "2c", "1/3", "2/3", 0], ["B", "6k", 0.3349, 0, 0.5]], "relaxed_in": "r²SCAN", "starting_structure": "a calculated one from the Alexandria database"}, "values": {"filled_shells": {"Hf 5d": {"electrons_per_atom": 3.1, "centre_eV": -5.15, "lower_mark_eV": -11.1, "upper_mark_eV": -1.3}, "Ta 5d": {"electrons_per_atom": 3.9, "centre_eV": -4.83, "lower_mark_eV": -10.4, "upper_mark_eV": -0.9}, "B 2p": {"electrons_per_atom": 2.5, "centre_eV": -6.47, "lower_mark_eV": -11.2, "upper_mark_eV": -3.5}}, "states_at_the_fermi_level_per_eV_per_atom": 0.24, "mean_states_per_eV_per_atom_in_ranges_from_the_fermi_level": {"−1.5 to 0 eV": 0.16, "−0.3 to 0 eV": 0.22, "0 to 0.3 eV": 0.28, "0 to 1.5 eV": 0.34}, "shares_at_the_fermi_level_percent": {"Ta 5d": 56, "B 2p": 26, "Hf 5d": 14, "the rest": 4}, "states_at_the_fermi_level_per_eV_per_atom_of_its_element": {"Hf 5d": 0.31, "Ta 5d": 0.59, "B 2p": 0.093}}, "ground_state": {"method": "r²SCAN", "program": "our DFT code", "energy_above_hull_meV_per_atom": 38, "magnetic_order": "none"}, "notes_on_the_results": {"notes": ["Within 1.5 eV of the Fermi level the density of states, per eV and atom and averaged over about 0.1 eV, is highest (0.41) at +1.20 eV. Within 1.5 eV of the Fermi level it is lowest (0.055) at the lower end of that range."]}, "run_times": {"this_property": ["Our DFT code, r²SCAN single point with density of states (9 atoms, 704 k-points, 3,920-point k-mesh for the density of states): 28 s on 4 vCPUs (AMD EPYC)."]}}